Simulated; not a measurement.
{"material": "amorphous Al₁O₀.₆N₀.₆ on monolayer MoTe₂", "family": "amorphous insulators on monolayer channels", "design": {"channel": "MoTe2", "host": "Al", "guest": "Al", "share": 0.5, "nitrogen": 0.5}, "what": "one periodic stack of amorphous Al₁O₀.₆N₀.₆ and monolayer MoTe₂, with two interfaces", "formula": "Al84Mo12H8N52O52Te24", "method": "A stack is periodic, with one perfect trigonal prismatic sheet of 12 formula units between the two faces of a film of the insulator. The film was melted and quenched alone by the learned potential PET-MAD, with every mass set to 25 u, and four hydrogens on each face, which extra anions balance (two H₂O in an oxide). Restraints kept it within 21 Å, the anions apart, and each hydrogen on an anion near its face. That potential, with D3's dispersion, laid the sheet on the film and set the stack's height. Then r²SCAN+rVV10 relaxed its atoms for up to about eight steps at Γ, and r²SCAN at one other k-point lined up the sheet and the film's middle by the potentials at their atoms. The insulator's edges are medians over 6 cells of the glass alone, which PET-MAD quenched and r²SCAN relaxed. They are from PBE0 with 1/ε∞ of exact exchange, in one snapshot of PET-MAD's zero-point and 300 K vibrations. The sheet is cut from the 2H crystal, as r²SCAN+rVV10 relaxes that. Its edges are the free sheet's in HSE06, each moved as spin–orbit coupling moves r²SCAN's. The code is our DFT code, but for the crystal, the spin–orbit shifts and the glass's ε∞, which are VASP's.", "check_against_measurements": {"summary": "This method failed its check, against 20 barriers for holes by photoemission on MoS₂ and WS₂ of one or more layers. A change of insulator was 1.31 eV off (root mean square), where 0.5 was allowed and predicting no change gives 1.28. The values were 1.0 eV off, and the worst, one each of TiO₂ and ZnO, 2.5 eV. Three changes of channel on silica were 0.95 eV off, against 0.57. Six conduction edges by internal photoemission were from 0.4 eV too low to 1.4 eV too high. These figures are from before hydrogen was tethered to the anions in the melt. The channel's gap, which the barrier for electrons subtracts, is unchecked, as are the density, the permittivity and the bonds.", "properties": {}}, "caveats": ["The barriers rest on the dipoles of the film's faces, which the potential and the assumed amount of hydrogen set, and the standard errors leave that out. The potential feels no long-range field, and nothing keeps a film unpolarised. So a stack's barriers are for the film's middle, between faces whose own can differ by 2 eV. An insulator that is grown on a sheet may meet it quite differently, and its screening of the sheet's gap isn't included.", "A stack has a gap if r²SCAN gives it over 0.3 eV at its one k-point. The others are averaged in, and the mean is unsound if they are the majority.", "By our own rule, a cell is partly crystallised if its cations' strongest Bragg peak is over half a perfect crystal's. Glassy ones have 0.15 to 0.4 of it, and some lie between.", "The hybrid's gaps of these glasses can miss those of real films by about 2 eV either way. Silica's is 9.9 eV against a measured 8.9 (Afanas'ev and Stesmans, 2000).", "The quick quench leaves defects in some films, such as molecules of water, or silicon with under four anions."], "this_stack": {"electron_barrier_ev": 0.779, "hole_barrier_ev": 2.547, "r2scan_gap_at_one_k_point_ev": 1.489}, "mean_of_all_stacks": {"electron_barrier_ev": 1.166, "hole_barrier_ev": 2.157, "percent_with_a_gap": 100.0}, "partly_crystallised": false, "strongest_bragg_peak_of_the_cations": 0.163, "closest_pair_across_without_hydrogen": {"atoms": "Te–O", "angstrom": 3.0}, "hydrogens_on_no_anion": 0, "oxygens_with_two_or_more_hydrogens": 0, "quench_ps": 14.4, "structure_from_learned_potential": {"lattice_angstrom": [[12.271, 0.0, 0.0], [-6.135, 10.627, 0.0], [0.0, 0.0, 26.133]], "sites_fractional": [["Mo", 0.1814, 0.6939, 0.0588], ["Te", 0.8501, 0.3638, 0.9913], ["Te", 0.8507, 0.3623, 0.1286], ["Mo", 0.3501, 0.0308, 0.0584], ["Te", 0.0157, 0.6965, 0.9906], ["Te", 0.0181, 0.6958, 0.1292], ["Mo", 0.1837, 0.1973, 0.0587], ["Te", 0.8455, 0.858, 0.9947], ["Te", 0.8533, 0.8645, 0.1315], ["Mo", 0.3486, 0.5276, 0.0609], ["Te", 0.0142, 0.194, 0.9908], ["Te", 0.0195, 0.1978, 0.1278], ["Mo", 0.5166, 0.8648, 0.0603], ["Te", 0.1843, 0.5282, 0.9902], ["Te", 0.1825, 0.5288, 0.1285], ["Mo", 0.5158, 0.3615, 0.0608], ["Te", 0.1823, 0.0285, 0.9908], ["Te", 0.1858, 0.0338, 0.1273], ["Mo", 0.6833, 0.695, 0.064], ["Te", 0.3512, 0.3626, 0.991], ["Te", 0.3482, 0.3605, 0.1292], ["Mo", 0.8488, 0.029, 0.0612], ["Te", 0.5196, 0.6973, 0.9951], ["Te", 0.5135, 0.6963, 0.1304], ["Mo", 0.6828, 0.1964, 0.0596], ["Te", 0.3497, 0.862, 0.99], ["Te", 0.3458, 0.8624, 0.1261], ["Mo", 0.8509, 0.5302, 0.0605], ["Te", 0.5168, 0.1969, 0.99], ["Te", 0.5153, 0.1943, 0.1287], ["Mo", 0.0174, 0.8626, 0.061], ["Te", 0.6829, 0.5304, 0.9933], ["Te", 0.6834, 0.5264, 0.1305], ["Mo", 0.0173, 0.3631, 0.0594], ["Te", 0.6832, 0.0295, 0.9913], ["Te", 0.6817, 0.0307, 0.129], ["N", 0.2541, 0.0366, 0.699], ["Al", 0.5019, 0.9122, 0.8048], ["Al", 0.215, 0.1412, 0.2905], ["Al", 0.241, 0.1582, 0.4021], ["O", 0.1332, 0.8982, 0.221], ["N", 0.6529, 0.4176, 0.7469], ["N", 0.8853, 0.584, 0.4594], ["O", 0.5169, 0.1659, 0.443], ["N", 0.7084, 0.6015, 0.5477], ["Al", 0.1244, 0.8956, 0.6621], ["O", 0.0873, 0.0976, 0.4372], ["O", 0.8524, 0.9579, 0.4006], ["N", 0.1466, 0.9442, 0.5952], ["Al", 0.4372, 0.6799, 0.4715], ["Al", 0.3319, 0.7828, 0.3056], ["O", 0.3254, 0.2474, 0.6179], ["N", 0.4816, 0.6166, 0.5943], ["N", 0.9665, 0.5438, 0.3429], ["N", 0.8389, 0.2619, 0.7144], ["N", 0.8059, 0.8815, 0.7895], ["O", 0.0454, 0.4775, 0.4284], ["O", 0.5341, 0.1697, 0.7156], ["Al", 0.2607, 0.3946, 0.7368], ["Al", 0.6725, 0.1964, 0.4368], ["N", 0.3815, 0.1455, 0.803], ["O", 0.3577, 0.6444, 0.3133], ["N", 0.8995, 0.2188, 0.5917], ["Al", 0.0218, 0.1976, 0.2696], ["Al", 0.8399, 0.6956, 0.6886], ["N", 0.5124, 0.3726, 0.8458], ["N", 0.2762, 0.64, 0.4854], ["O", 0.9116, 0.9706, 0.5935], ["N", 0.6287, 0.9907, 0.7507], ["N", 0.0523, 0.7536, 0.8381], ["Al", 0.8246, 0.1613, 0.6576], ["Al", 0.6702, 0.9691, 0.4977], ["Al", 0.7865, 0.2464, 0.5481], ["O", 0.676, 0.2409, 0.7941], ["O", 0.5839, 0.4124, 0.4477], ["Al", 0.4473, 0.7469, 0.5777], ["Al", 0.9632, 0.2197, 0.7434], ["O", 0.4084, 0.9103, 0.6927], ["N", 0.7547, 0.3365, 0.3913], ["O", 0.5816, 0.6244, 0.2916], ["O", 0.5164, 0.0117, 0.8552], ["O", 0.5354, 0.7523, 0.6983], ["Al", 0.7147, 0.5568, 0.7888], ["N", 0.4337, 0.0747, 0.6078], ["O", 0.8707, 0.1623, 0.2393], ["O", 0.3358, 0.0677, 0.5056], ["Al", 0.928, 0.1019, 0.5565], ["O", 0.9672, 0.1036, 0.3269], ["Al", 0.6654, 0.4402, 0.5671], ["N", 0.3671, 0.5075, 0.6854], ["Al", 0.5313, 0.623, 0.6622], ["Al", 0.6096, 0.9381, 0.3028], ["Al", 0.398, 0.6392, 0.7385], ["Al", 0.2455, 0.171, 0.6764], ["Al", 0.978, 0.4202, 0.7104], ["N", 0.0893, 0.3546, 0.3069], ["Al", 0.2862, 0.9703, 0.5615], ["N", 0.3372, 0.275, 0.4542], ["Al", 0.7564, 0.1875, 0.2759], ["Al", 0.8049, 0.0704, 0.3853], ["O", 0.1282, 0.1657, 0.2418], ["Al", 0.9569, 0.019, 0.8268], ["Al", 0.4635, 0.4873, 0.8311], ["N", 0.2043, 0.8184, 0.3162], ["Al", 0.5097, 0.2009, 0.2731], ["O", 0.6672, 0.6171, 0.6791], ["O", 0.5229, 0.8806, 0.6153], ["Al", 0.0819, 0.2478, 0.363], ["Al", 0.8613, 0.7054, 0.3318], ["Al", 0.5526, 0.9073, 0.6863], ["O", 0.8289, 0.5584, 0.6599], ["N", 0.9546, 0.8535, 0.4985], ["Al", 0.6657, 0.4655, 0.6816], ["N", 0.1271, 0.574, 0.2628], ["Al", 0.5599, 0.0341, 0.5993], ["Al", 0.3153, 0.5248, 0.6204], ["Al", 0.407, 0.0513, 0.6812], ["Al", 0.4982, 0.6642, 0.3492], ["Al", 0.1467, 0.8757, 0.3694], ["O", 0.1857, 0.3794, 0.5984], ["O", 0.7995, 0.5083, 0.8296], ["N", 0.2076, 0.6195, 0.8422], ["Al", 0.1465, 0.4789, 0.4781], ["O", 0.1549, 0.7723, 0.6819], ["N", 0.6624, 0.0305, 0.4299], ["Al", 0.5143, 0.8956, 0.4027], ["N", 0.5565, 0.7982, 0.5167], ["Al", 0.9317, 0.9735, 0.459], ["O", 0.162, 0.3541, 0.4584], ["O", 0.6581, 0.0808, 0.6547], ["O", 0.9368, 0.2264, 0.3965], ["O", 0.7327, 0.082, 0.3269], ["N", 0.0076, 0.9836, 0.8856], ["O", 0.3946, 0.9009, 0.4401], ["N", 0.8575, 0.6836, 0.7578], ["N", 0.605, 0.372, 0.2906], ["O", 0.9115, 0.1254, 0.7988], ["O", 0.4707, 0.9023, 0.3376], ["Al", 0.7927, 0.3969, 0.7828], ["Al", 0.1585, 0.6515, 0.5539], ["Al", 0.9854, 0.7688, 0.4453], ["Al", 0.1811, 0.2335, 0.5949], ["N", 0.3518, 0.5034, 0.7895], ["Al", 0.2774, 0.8099, 0.7327], ["Al", 0.0182, 0.5975, 0.408], ["O", 0.6019, 0.1325, 0.2599], ["Al", 0.0418, 0.389, 0.5935], ["N", 0.1309, 0.7627, 0.4276], ["Al", 0.7827, 0.0009, 0.7572], ["O", 0.3636, 0.8688, 0.2457], ["N", 0.852, 0.8391, 0.2919], ["O", 0.0972, 0.9772, 0.3117], ["N", 0.7905, 0.3958, 0.5707], ["N", 0.9714, 0.8211, 0.381], ["Al", 0.646, 0.7644, 0.8052], ["Al", 0.2204, 0.5139, 0.2874], ["Al", 0.946, 0.9497, 0.3453], ["N", 0.4954, 0.7569, 0.8075], ["N", 0.0952, 0.1448, 0.5394], ["O", 0.1027, 0.1447, 0.6502], ["Al", 0.4597, 0.237, 0.6003], ["N", 0.0266, 0.4895, 0.6462], ["O", 0.6203, 0.6128, 0.8151], ["N", 0.0769, 0.9911, 0.7911], ["O", 0.4789, 0.5606, 0.4816], ["Al", 0.668, 0.1565, 0.7359], ["O", 0.2559, 0.822, 0.5332], ["N", 0.8127, 0.2924, 0.4816], ["O", 0.257, 0.2451, 0.7354], ["Al", 0.998, 0.4405, 0.2999], ["O", 0.2473, 0.9356, 0.8784], ["Al", 0.0957, 0.9129, 0.8565], ["N", 0.0541, 0.4734, 0.5344], ["Al", 0.9088, 0.4809, 0.5143], ["N", 0.2733, 0.6528, 0.6044], ["N", 0.7401, 0.5539, 0.3585], ["Al", 0.3815, 0.0177, 0.8377], ["Al", 0.9398, 0.8564, 0.7595], ["Al", 0.3537, 0.6218, 0.839], ["Al", 0.9471, 0.6296, 0.8], ["Al", 0.069, 0.6683, 0.2929], ["Al", 0.9124, 0.5262, 0.6131], ["Al", 0.2396, 0.0955, 0.7674], ["Al", 0.5823, 0.6397, 0.5377], ["O", 0.4159, 0.5515, 0.884], ["N", 0.3299, 0.8745, 0.7945], ["Al", 0.3691, 0.0282, 0.4457], ["Al", 0.2631, 0.9419, 0.2607], ["O", 0.483, 0.5154, 0.374], ["O", 0.6283, 0.8218, 0.338], ["Al", 0.4689, 0.2588, 0.4795], ["N", 0.8795, 0.0708, 0.6975], ["O", 0.8362, 0.3489, 0.2838], ["O", 0.5836, 0.3755, 0.6293], ["N", 0.249, 0.6468, 0.7279], ["Al", 0.1364, 0.5349, 0.7818], ["O", 0.8395, 0.0212, 0.5009], ["O", 0.6461, 0.8895, 0.2459], ["Al", 0.0388, 0.9632, 0.5561], ["N", 0.942, 0.6934, 0.2712], ["Al", 0.2071, 0.7715, 0.8432], ["Al", 0.5365, 0.2581, 0.7772], ["Al", 0.1756, 0.23, 0.4803], ["Al", 0.6899, 0.7904, 0.2798], ["N", 0.9875, 0.6424, 0.5607], ["Al", 0.7803, 0.4281, 0.3304], ["Al", 0.1798, 0.6413, 0.663], ["O", 0.4715, 0.7325, 0.4079], ["Al", 0.258, 0.7734, 0.468], ["Al", 0.4574, 0.4436, 0.436], ["Al", 0.7375, 0.477, 0.4214], ["N", 0.0989, 0.3774, 0.7414], ["Al", 0.954, 0.0015, 0.6594], ["Al", 0.9, 0.338, 0.4213], ["O", 0.6563, 0.0798, 0.5437], ["Al", 0.5892, 0.5027, 0.3264], ["N", 0.9619, 0.8654, 0.6852], ["O", 0.5245, 0.3079, 0.5411], ["O", 0.2635, 0.0248, 0.3988], ["N", 0.3448, 0.1103, 0.2738], ["N", 0.9681, 0.5038, 0.7676], ["Al", 0.0047, 0.8659, 0.2591], ["N", 0.2233, 0.2342, 0.348], ["Al", 0.8756, 0.6855, 0.531], ["H", 0.6343, 0.4123, 0.2549], ["H", 0.825, 0.0759, 0.2263], ["H", 0.4357, 0.9001, 0.2235], ["H", 0.8865, 0.6419, 0.2416], ["H", 0.4437, 0.2836, 0.8549], ["H", 0.4627, 0.5913, 0.9149], ["H", 0.9719, 0.9756, 0.9209], ["H", 0.5821, 0.4027, 0.8724]]}, "structure_after_r2scan": {"lattice_angstrom": [[12.271, 0.0, 0.0], [-6.135, 10.627, 0.0], [0.0, 0.0, 26.133]], "sites_fractional": [["Mo", 0.1923, 0.7313, 0.0597], ["Te", 0.8631, 0.404, 0.9927], ["Te", 0.8636, 0.4038, 0.1283], ["Mo", 0.3627, 0.0771, 0.06], ["Te", 0.029, 0.738, 0.9912], ["Te", 0.0299, 0.7332, 0.1297], ["Mo", 0.1918, 0.2315, 0.0615], ["Te", 0.8592, 0.9012, 0.9998], ["Te", 0.8667, 0.9049, 0.1317], ["Mo", 0.3613, 0.572, 0.0615], ["Te", 0.0271, 0.2342, 0.9922], ["Te", 0.0325, 0.2411, 0.1308], ["Mo", 0.5346, 0.9054, 0.061], ["Te", 0.1972, 0.5689, 0.9903], ["Te", 0.1959, 0.5703, 0.1304], ["Mo", 0.5342, 0.4049, 0.0626], ["Te", 0.1955, 0.0705, 0.9909], ["Te", 0.1995, 0.0732, 0.1317], ["Mo", 0.6913, 0.7307, 0.0653], ["Te", 0.3622, 0.4006, 0.9951], ["Te", 0.3613, 0.4024, 0.1297], ["Mo", 0.8616, 0.0752, 0.0639], ["Te", 0.5327, 0.7373, 0.9944], ["Te", 0.5249, 0.7362, 0.1319], ["Mo", 0.6932, 0.2339, 0.0608], ["Te", 0.3644, 0.9048, 0.9925], ["Te", 0.3615, 0.9057, 0.125], ["Mo", 0.8614, 0.5727, 0.0607], ["Te", 0.5313, 0.2403, 0.9913], ["Te", 0.5297, 0.2366, 0.1308], ["Mo", 0.0374, 0.9053, 0.0627], ["Te", 0.6947, 0.5723, 0.9928], ["Te", 0.6977, 0.5679, 0.133], ["Mo", 0.0338, 0.405, 0.0606], ["Te", 0.6984, 0.0711, 0.9915], ["Te", 0.6928, 0.0711, 0.1312], ["N", 0.2529, 0.0301, 0.6993], ["Al", 0.5008, 0.9084, 0.8033], ["Al", 0.2138, 0.132, 0.2906], ["Al", 0.2389, 0.1517, 0.4017], ["O", 0.1367, 0.9012, 0.2219], ["N", 0.6463, 0.4074, 0.7478], ["N", 0.8837, 0.5749, 0.4591], ["O", 0.5157, 0.1578, 0.4426], ["N", 0.7059, 0.5933, 0.5476], ["Al", 0.1218, 0.8881, 0.6624], ["O", 0.0855, 0.0891, 0.4374], ["O", 0.8503, 0.9494, 0.4009], ["N", 0.1453, 0.9372, 0.5953], ["Al", 0.4368, 0.6718, 0.4708], ["Al", 0.3143, 0.7552, 0.3025], ["O", 0.3235, 0.2402, 0.6176], ["N", 0.4776, 0.6071, 0.5942], ["N", 0.9658, 0.5364, 0.342], ["N", 0.8385, 0.2541, 0.7122], ["N", 0.8044, 0.8755, 0.7901], ["O", 0.0441, 0.4695, 0.4279], ["O", 0.5329, 0.1603, 0.7132], ["Al", 0.2589, 0.3895, 0.7381], ["Al", 0.671, 0.1877, 0.4359], ["N", 0.3835, 0.1452, 0.8034], ["O", 0.362, 0.6285, 0.3133], ["N", 0.8979, 0.2118, 0.5905], ["Al", 0.0128, 0.1811, 0.2666], ["Al", 0.8342, 0.6868, 0.6897], ["N", 0.5028, 0.3709, 0.8495], ["N", 0.2763, 0.6334, 0.4843], ["O", 0.9092, 0.9621, 0.5939], ["N", 0.6275, 0.9836, 0.7492], ["N", 0.0504, 0.7557, 0.8306], ["Al", 0.8239, 0.1527, 0.6562], ["Al", 0.6676, 0.9601, 0.4964], ["Al", 0.7826, 0.2379, 0.5476], ["O", 0.6752, 0.2318, 0.7915], ["O", 0.5821, 0.4029, 0.4471], ["Al", 0.4439, 0.7376, 0.577], ["Al", 0.962, 0.2132, 0.7425], ["O", 0.4066, 0.9017, 0.6915], ["N", 0.7548, 0.3291, 0.3908], ["O", 0.5896, 0.6242, 0.2929], ["O", 0.5166, 0.0076, 0.8539], ["O", 0.5335, 0.7451, 0.6979], ["Al", 0.7026, 0.5427, 0.7922], ["N", 0.4311, 0.0657, 0.607], ["O", 0.8604, 0.142, 0.2393], ["O", 0.3341, 0.0593, 0.5051], ["Al", 0.9251, 0.0926, 0.5564], ["O", 0.9606, 0.093, 0.3264], ["Al", 0.6623, 0.432, 0.5675], ["N", 0.364, 0.5016, 0.6864], ["Al", 0.527, 0.6145, 0.6623], ["Al", 0.5986, 0.9355, 0.2994], ["Al", 0.3961, 0.6339, 0.7394], ["Al", 0.2448, 0.1653, 0.6766], ["Al", 0.9751, 0.413, 0.7101], ["N", 0.0852, 0.3422, 0.3025], ["Al", 0.2842, 0.9623, 0.5611], ["N", 0.3355, 0.2672, 0.4537], ["Al", 0.7569, 0.1809, 0.2756], ["Al", 0.8024, 0.0605, 0.3832], ["O", 0.12, 0.1461, 0.2423], ["Al", 0.9538, 0.0139, 0.8262], ["Al", 0.4579, 0.4864, 0.8349], ["N", 0.2019, 0.8133, 0.3165], ["Al", 0.5099, 0.193, 0.2733], ["O", 0.6623, 0.6077, 0.6784], ["O", 0.5212, 0.872, 0.6143], ["Al", 0.0766, 0.2375, 0.3597], ["Al", 0.8588, 0.6994, 0.3315], ["Al", 0.551, 0.8991, 0.6854], ["O", 0.825, 0.5497, 0.6606], ["N", 0.9522, 0.845, 0.4989], ["Al", 0.6613, 0.457, 0.6824], ["N", 0.1472, 0.5815, 0.2709], ["Al", 0.5576, 0.0251, 0.5983], ["Al", 0.3121, 0.5165, 0.621], ["Al", 0.4035, 0.0414, 0.68], ["Al", 0.5029, 0.6587, 0.3489], ["Al", 0.1443, 0.8716, 0.3686], ["O", 0.1825, 0.3708, 0.5988], ["O", 0.7961, 0.4995, 0.8302], ["N", 0.2024, 0.6183, 0.8409], ["Al", 0.1456, 0.4733, 0.4786], ["O", 0.1536, 0.7655, 0.681], ["N", 0.6596, 0.0214, 0.4286], ["Al", 0.511, 0.8853, 0.3998], ["N", 0.5565, 0.7887, 0.5166], ["Al", 0.9298, 0.9652, 0.459], ["O", 0.1612, 0.3474, 0.4622], ["O", 0.6572, 0.0734, 0.6533], ["O", 0.9358, 0.2183, 0.3957], ["O", 0.7269, 0.0748, 0.3271], ["N", 0.004, 0.977, 0.8848], ["O", 0.394, 0.8928, 0.4393], ["N", 0.8443, 0.6717, 0.7587], ["N", 0.6079, 0.3657, 0.2894], ["O", 0.9084, 0.1198, 0.7978], ["O", 0.4578, 0.8842, 0.3356], ["Al", 0.7893, 0.3896, 0.7833], ["Al", 0.154, 0.6447, 0.5547], ["Al", 0.9838, 0.76, 0.4456], ["Al", 0.1781, 0.225, 0.5952], ["N", 0.3476, 0.4996, 0.7912], ["Al", 0.2756, 0.8036, 0.7319], ["Al", 0.0166, 0.5896, 0.4075], ["O", 0.5997, 0.1213, 0.2616], ["Al", 0.0399, 0.3823, 0.5928], ["N", 0.1291, 0.7546, 0.4274], ["Al", 0.7814, 0.9934, 0.7566], ["O", 0.3584, 0.8539, 0.2454], ["N", 0.8535, 0.8348, 0.2924], ["O", 0.0975, 0.9705, 0.3148], ["N", 0.7876, 0.3874, 0.5705], ["N", 0.9679, 0.8117, 0.3817], ["Al", 0.6438, 0.7595, 0.8056], ["Al", 0.2251, 0.4984, 0.2886], ["Al", 0.9449, 0.942, 0.3464], ["N", 0.4922, 0.7524, 0.806], ["N", 0.0924, 0.1346, 0.5396], ["O", 0.101, 0.1361, 0.6505], ["Al", 0.4574, 0.2287, 0.6001], ["N", 0.0244, 0.4819, 0.6457], ["O", 0.6155, 0.6083, 0.8176], ["N", 0.0756, 0.9902, 0.7902], ["O", 0.4772, 0.5515, 0.4817], ["Al", 0.6689, 0.1487, 0.7332], ["O", 0.2536, 0.8136, 0.533], ["N", 0.8106, 0.2848, 0.4814], ["O", 0.2575, 0.2409, 0.7352], ["Al", 0.0028, 0.437, 0.2998], ["O", 0.244, 0.9295, 0.8766], ["Al", 0.0946, 0.9116, 0.8549], ["N", 0.0524, 0.4687, 0.5342], ["Al", 0.9056, 0.4726, 0.514], ["N", 0.2705, 0.6443, 0.6043], ["N", 0.7409, 0.5463, 0.3582], ["Al", 0.3816, 0.0143, 0.8377], ["Al", 0.9389, 0.8456, 0.7619], ["Al", 0.3493, 0.6212, 0.8393], ["Al", 0.9397, 0.6218, 0.7988], ["Al", 0.0673, 0.6641, 0.2941], ["Al", 0.9085, 0.5181, 0.6137], ["Al", 0.2393, 0.0917, 0.7677], ["Al", 0.5801, 0.6321, 0.5377], ["O", 0.414, 0.559, 0.8861], ["N", 0.3299, 0.8738, 0.7928], ["Al", 0.3679, 0.0198, 0.4451], ["Al", 0.2652, 0.9345, 0.2611], ["O", 0.4852, 0.5077, 0.3736], ["O", 0.6253, 0.8212, 0.3367], ["Al", 0.4666, 0.2497, 0.4793], ["N", 0.8777, 0.0629, 0.6968], ["O", 0.8407, 0.3432, 0.2831], ["O", 0.5812, 0.3664, 0.6296], ["N", 0.2464, 0.6405, 0.7277], ["Al", 0.1322, 0.5298, 0.7813], ["O", 0.8371, 0.0125, 0.5007], ["O", 0.6561, 0.8947, 0.2453], ["Al", 0.0367, 0.9549, 0.5563], ["N", 0.9426, 0.6894, 0.2707], ["Al", 0.2033, 0.7706, 0.8404], ["Al", 0.5354, 0.2449, 0.7731], ["Al", 0.1738, 0.2214, 0.4807], ["Al", 0.6929, 0.7921, 0.2803], ["N", 0.9841, 0.6341, 0.5611], ["Al", 0.7818, 0.4212, 0.3297], ["Al", 0.1775, 0.6333, 0.6629], ["O", 0.4732, 0.724, 0.4075], ["Al", 0.2575, 0.7659, 0.4673], ["Al", 0.4565, 0.4356, 0.4356], ["Al", 0.7358, 0.4675, 0.4209], ["N", 0.0964, 0.3718, 0.7413], ["Al", 0.9524, 0.9923, 0.6601], ["Al", 0.8987, 0.3291, 0.4212], ["O", 0.6529, 0.0711, 0.5424], ["Al", 0.5912, 0.4964, 0.3254], ["N", 0.9597, 0.8555, 0.6862], ["O", 0.522, 0.2999, 0.5409], ["O", 0.2614, 0.0184, 0.3993], ["N", 0.3456, 0.103, 0.276], ["N", 0.9627, 0.4963, 0.7667], ["Al", 0.0063, 0.8643, 0.2593], ["N", 0.2195, 0.2271, 0.3475], ["Al", 0.8731, 0.6785, 0.5318], ["H", 0.6363, 0.4042, 0.2534], ["H", 0.8046, 0.05, 0.2327], ["H", 0.4014, 0.8559, 0.2143], ["H", 0.8844, 0.6388, 0.2415], ["H", 0.4365, 0.2772, 0.8448], ["H", 0.4634, 0.6046, 0.9156], ["H", 0.9628, 0.9597, 0.9194], ["H", 0.555, 0.3847, 0.8816]]}, "definitions": "The barrier for holes is the channel's valence edge less the insulator's, and that for electrons is the insulator's conduction edge less the channel's. By our own rule, the glass's valence edge passes over one filled level for every 20 anions, which in oxides usually puts it 0.2 to 0.7 eV under the highest, and with nitrogen can put it further. Its conduction edge passes over up to as many empty levels that are spread over fewer than ten atoms.", "run_times": ["r²SCAN and HSE06 on the channel in our DFT code, 2 runs (3 to 12 atoms): 17 to 235 s each on 16 vCPUs (AMD EPYC, Intel Xeon).", "melt, quench and vibrations of the glass with PET-MAD, 6 runs (132 atoms): 2,852 to 2,933 s each on 4 vCPUs (AMD EPYC).", "r²SCAN relaxation of the glass in our DFT code, 6 runs (132 atoms): 133 to 817 s each on 16 vCPUs (AMD EPYC, Intel Xeon).", "levels of the glass in our DFT code, once with HSE06 and twice with dielectric-dependent PBE0, 6 runs (132 atoms): 118 to 254 s each on 16 vCPUs (AMD EPYC, Intel Xeon).", "melt and quench of the film with PET-MAD, 16 runs (196 atoms): 1,277 to 6,641 s each on 4 vCPUs (AMD EPYC, Intel Xeon).", "relaxation of the sheet on the film with PET-MAD and D3, 16 runs (232 atoms): 444 to 1,303 s each on 4 vCPUs (AMD EPYC).", "r²SCAN+rVV10 relaxation of the stack in our DFT code, 16 runs (232 atoms): 84 to 193 s each on 16 vCPUs (AMD EPYC, Intel Xeon)."]}